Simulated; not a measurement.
{"formula": "Li3CeSc2Se6", "space_group": "C2/m", "property": "effective masses", "method": {"name": "r²SCAN without spin–orbit coupling or phonons, as the bare bands' conductivity masses, averaged over each edge's carriers at 300 K", "program": "The DFT code and BoltzTraP2 26.3.1", "known_error": "We have no test on magnets or on bands as narrow as its holes', whose masses depend strongly on the functional, and whose real carriers often hop as small polarons."}, "notes": ["A carrier's mass is the harmonic mean over directions.", "The distance to the next band is the least at one k-point, among the states within 0.1 eV of the edge.", "A density-of-states mass is that of one band with both spins which would hold as many carriers.", "The moments are held in their order, which a real crystal may have lost at 300 K. Another order, even of nearly the same energy, can halve or double a heavy mass.", "Values are capped at 50 mₑ. A heavier mass is only rough, and the interpolation's noise can make it far too light.", "Coordinates of k are in the reciprocal axes of the conventional cell.", "The remaining notes are on the crystal's structure and ground state.", "r²SCAN leaves the 4f electron of trivalent Ce at the Fermi level, which can make an insulator a metal. A partly filled 4f shell has several states in r²SCAN, and a calculation can end in one that is up to 0.1 eV per atom above the lowest.", "Beside the open 4f shell of trivalent Ce, Eu or Yb, the gap in r²SCAN usually opens at the 4f levels, and was 4 to 8 times too narrow in our tests on five oxides.", "r²SCAN can choose the wrong magnetic order, or give one to a crystal that really has none."], "caution": "Some of these results are doubtful; see the notes after them.", "values": {"electron_mass_mₑ": 0.73, "electron_masses_by_direction_mₑ": {"along b": 0.66, "at 15° from the normal to the bc plane": 0.68, "at 15° from c": 0.88}, "electron_density_of_states_mass_mₑ": 0.88, "effective_density_of_conduction_states_at_300_K_per_cm3": 2.1e+19, "conduction_bottom_at": "zone-boundary point k = (0, 1, 0)", "distance_to_the_next_conduction_band_of_its_spin_eV": 0.23, "distance_to_the_conduction_bottom_of_the_other_spin_eV": 0.05, "hole_mass_mₑ": "over 50", "hole_masses_by_direction_mₑ": {"at 18° from c": "over 50", "at 18° from the normal to the bc plane": "over 50", "along b": "over 50"}, "hole_density_of_states_mass_mₑ": 23, "effective_density_of_valence_states_at_300_K_per_cm3": 2.8e+21, "valence_top_at": "zone-boundary point k = (0, 1, 0)", "distance_to_the_next_valence_band_of_its_spin_eV": 1.35, "distance_to_the_valence_top_of_the_other_spin_eV": 1.32}, "structure": {"cell": {"a": 6.923, "b": 11.999, "c": 6.838, "beta": 109.72}, "sites": [["Li", "2a", 0, 0, 0], ["Li", "4g", 0, 0.3315, 0], ["Ce", "2d", 0, 0.5, 0.5], ["Sc", "4h", 0, 0.1668, 0.5], ["Se", "4i", 0.227, 0, 0.7481], ["Se", "8j", 0.2406, 0.1778, 0.2551]], "relaxed_in": "r²SCAN", "starting_structure": "a calculated one from the Alexandria database"}, "ground_state": {"method": "r²SCAN", "program": "dft", "energy_above_hull_meV_per_atom": 16, "magnetic_order": "ferromagnetic", "kind_of_order_is_decided_in_this_method": false}, "notes_on_the_results": {"notes": ["Holes, whose edge lies at the zone-boundary point k = (0, 1, 0): 360 mₑ at 18° from c, 530 at 18° from the normal to the bc plane and 560 along b, with a harmonic mean of 470. Their density-of-states mass, that of one band with both spins which would hold as many carriers as all their valleys do, is 23.4 mₑ. At the edge's own wavevector, the next band of its spin lies 1.85 eV lower. Among the states within 0.1 eV of the edge, that vertical distance falls to about 1.35 eV. The other spin's edge lies about 1.32 eV lower.", "HSE06 puts the valence top at Γ, so the holes' masses may differ from these.", "The gap of these bands, 0.45 eV, is well under HSE06's, 2.25, so their edges may be other states than the real ones, or have other shapes.", "The conduction band may be cerium's 4f, which r²SCAN misplaces.", "The remaining notes are on the crystal's structure and ground state.", "The magnetic order is undecided, since the lowest states are too close to rank with confidence."]}, "run_times": {"this_property": ["r²SCAN single point with band energies, 5 runs (12 atoms, 160 k-points, spin-polarised): from 71 s (bands at 68 k-points) to 2.5 min (bands at 320 k-points) on 16 vCPUs (Intel Xeon), summing to 9.8 min.", "BoltzTraP2, band interpolation and Boltzmann transport (12 atoms, 6 bands, 559 irreducible k-points): 6 s on 4 vCPUs (AMD EPYC).", "Together these used 2.6 vCPU-hours."]}}